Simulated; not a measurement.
{"material": "amorphous SiO₂/largely crystalline HfO₂ with an oxide layer of 75% Li and 25% Pr", "family": "dipole layers between amorphous silica and largely crystalline hafnia", "design": {"dopant": "Pr", "codopant": "Li", "share": 75}, "added_cations_1e14_per_cm2": {"Li": 5.44, "Pr": 1.81}, "method": "Learned potentials made this structure. NEP89 quenched the two films, and PET-MAD relaxed them, and then, with every mass set to 25 u, melted the middle of the stack at 5000 K, held it at 3200 K for 4.5 ps, cooled it to 1400 K in 9 ps and then to 100 K, and relaxed it. r²SCAN in our DFT code at 500 eV (PAW, Γ point, dipole correction) then relaxed it for up to 12 steps, towards 0.12 eV/Å. Atoms tagged 0 stayed where the potentials put them, and those tagged 2 moved as one body. The undoped stacks' and crystalline oxides' values were calculated beforehand in our DFT code, with the same PAW files. A threshold shift is the vacuum step of a blank, which is the same stack with a layer of HfO₂, less this stack's. The learned potential is poor for open 4f shells, so it melted La in place of Pr, and only the DFT relaxation tells the two apart. There Pr is trivalent, with its 4f electrons held in the core, so their levels are left out of the gap.", "check_against_measurements": "This method missed its check: for six elements, differences between mean shifts were 0.32 V off, where 0.25 was allowed and predicting no change gives 0.44. That supports a large change's direction, and not its size. The other quantities are unchecked. No measured shift was compared for Li. No measured shift was compared for Pr.", "limits": "There is no silicon channel, gate metal or fixed charge, and the layer was put at the interface by hand. The potentials have no explicit long-range electrostatics. PET-MAD's energies favour large dipoles more than r²SCAN's do, so it probably exaggerates differences between layers. The slab's free faces can set its gap. The melt's height is fixed by an assumed volume for each oxide, which the added thickness mostly repeats.", "note": "This is one small glass. Its step scatters from glass to glass by 0.6 to 1.2 V, depending on the layer, so only the mean of many is a prediction. A state's shares are as our DFT code divides it among the atoms, and another division would give other shares.", "caution": "Some of these results are doubtful; see the notes after them.", "zero_of_the_shifts": "The blank only adds HfO₂ to HfO₂, which should shift nothing, yet its vacuum step lies 0.26 ± 0.05 V from that of the stack with no layer, for an unknown cause. So the zero of these shifts is unsure by about that much, and those from the blank were mostly more negative than the measured ones.", "threshold_shift_of_all_cells_V": {"mean": -0.906, "standard_error": 0.068, "cells": 128, "mean_from_the_stack_with_no_layer": -0.641}, "r2SCAN": {"vacuum_step_hafnia_less_silica_eV": 0.675, "slab_gap_eV": 3.625, "highest_filled_state_shares": {"O": 0.95, "Si": 0.0, "Hf": 0.05, "Pr": 0.0, "Li": 0.0}, "lowest_empty_state_shares": {"O": 0.69, "Si": 0.28, "Hf": 0.01, "Pr": 0.01, "Li": 0.03}, "threshold_shift_V": -1.73, "largest_force_left_eV_per_angstrom": 0.089, "dopants": {"Li": {"effective_coordination_number": 2.64, "oxygen_bond_angstrom": 1.933, "share_of_its_oxygens_on_Si": 0.56, "share_of_its_oxygens_on_Hf": 0.56}, "Pr": {"effective_coordination_number": 5.15, "oxygen_bond_angstrom": 2.391, "share_of_its_oxygens_on_Si": 0.5, "share_of_its_oxygens_on_Hf": 0.5}}, "Si_O_Si_bridges": 44, "oxygens_on_one_Si": 8, "O_O_bonds": 0}, "structure_from_the_learned_potentials": {"cell_angstrom": [10.5, 10.5, 28.0], "elements": "O Si O O O Si Si Si Si O O Si O O Si O O Si O O O Si O O O O O Si Si Si O O O O O Si O Si O Si O O O Si Si O O O Si Si O O Si O Si O O O O O O Si O O Si O O O O O O Si Hf O O Hf O Hf O Hf O O Hf O Hf O O O O O Hf Hf Hf O O Hf O O O Hf O Hf O Hf O O O O Hf Hf Hf Hf O Hf O O O Hf O O O O O Hf O Hf O O O O Hf O O O O Hf O O O O O Hf O O Pr O O O Li Li Li Li O O Li Pr Li O", "tags": "00010110100001111010110111100011010001011100000110011110100001100101011122221121112222111111222122112222111122111222211221212211111221112122221111111111111111", "positions_angstrom": [[9.705, 2.914, 5.348], [5.353, 4.503, 6.759], [2.316, 9.972, 5.873], [6.12, 3.562, 10.645], [0.91, 6.389, 7.689], [8.503, 4.51, 13.622], [4.728, 8.018, 12.88], [0.956, 6.766, 6.09], [2.239, 7.379, 11.551], [6.154, 0.969, 7.955], [7.594, 1.298, 5.787], [10.492, 2.656, 8.499], [0.578, 3.699, 7.403], [7.442, 8.662, 10.041], [4.828, 2.63, 11.123], [1.607, 7.388, 10.016], [1.562, 10.137, 10.624], [9.18, 1.547, 6.125], [5.334, 10.047, 10.099], [6.654, 5.392, 6.38], [1.047, 3.497, 11.736], [1.142, 9.93, 12.23], [1.204, 1.643, 8.877], [1.325, 8.308, 12.515], [8.762, 6.064, 14.025], [7.551, 0.249, 11.521], [2.89, 5.546, 15.094], [7.882, 5.614, 7.385], [3.874, 9.891, 6.41], [2.011, 6.292, 8.875], [9.393, 3.379, 14.321], [6.523, 6.165, 10.145], [5.508, 2.968, 6.242], [2.098, 5.845, 12.045], [10.183, 0.298, 5.776], [0.75, 9.684, 6.339], [4.953, 0.424, 5.707], [7.794, 7.132, 9.704], [9.308, 1.839, 7.724], [2.257, 4.454, 11.223], [9.694, 0.198, 9.813], [3.665, 3.753, 11.47], [0.666, 5.363, 5.267], [6.073, 1.426, 6.389], [3.725, 6.947, 6.572], [9.153, 5.271, 6.541], [5.13, 4.514, 8.38], [2.1, 4.865, 9.63], [9.97, 3.403, 11.357], [10.303, 4.247, 6.082], [4.221, 5.457, 6.115], [9.883, 3.42, 9.758], [0.764, 0.14, 9.312], [9.99, 10.026, 12.317], [6.322, 4.668, 9.502], [3.804, 10.355, 7.974], [9.381, 1.966, 11.851], [2.442, 7.147, 5.636], [4.506, 8.368, 6.335], [0.769, 9.697, 7.972], [0.193, 8.203, 5.873], [6.537, 9.544, 11.011], [6.068, 8.78, 12.33], [7.91, 7.113, 8.036], [4.909, 0.551, 8.924], [3.746, 7.905, 11.544], [7.689, 4.542, 8.607], [4.351, 1.834, 9.76], [3.37, 6.848, 8.168], [4.982, 6.576, 13.518], [9.226, 6.851, 10.316], [9.142, 0.447, 11.31], [0.919, 6.453, 22.295], [0.911, 2.451, 20.727], [0.919, 4.976, 20.911], [4.417, 1.199, 22.307], [9.676, 3.665, 19.114], [2.676, 9.78, 17.34], [2.668, 5.303, 22.727], [0.835, 2.363, 18.608], [0.962, 0.022, 16.502], [5.941, 0.453, 15.096], [6.166, 3.863, 21.201], [6.169, 0.051, 22.733], [0.915, 1.196, 22.307], [7.915, 10.23, 20.913], [6.515, 1.132, 18.179], [6.077, 3.558, 19.113], [2.908, 8.753, 19.019], [2.738, 2.669, 15.029], [6.054, 4.896, 17.383], [4.272, 2.174, 18.583], [7.917, 6.452, 22.298], [4.414, 7.7, 20.719], [0.917, 10.231, 20.905], [8.196, 7.165, 15.638], [2.666, 2.493, 22.681], [7.912, 2.453, 20.721], [0.901, 3.434, 16.871], [7.859, 7.768, 18.661], [6.169, 7.742, 22.675], [7.916, 1.201, 22.305], [4.418, 10.228, 20.918], [2.667, 3.861, 21.205], [2.729, 3.544, 18.904], [2.386, 8.169, 16.134], [4.177, 0.627, 17.183], [6.149, 8.892, 19.077], [6.167, 9.114, 21.203], [9.666, 9.117, 21.191], [5.976, 10.23, 16.868], [4.034, 7.138, 15.473], [6.98, 4.021, 13.656], [4.418, 6.447, 22.302], [2.661, 7.745, 22.672], [9.659, 2.497, 22.683], [7.913, 7.702, 20.712], [9.556, 9.991, 16.876], [6.294, 6.317, 18.798], [9.668, 5.308, 22.725], [4.416, 4.976, 20.912], [5.155, 1.814, 12.439], [9.667, 7.748, 22.662], [4.562, 7.5, 18.67], [4.414, 2.449, 20.722], [2.666, 9.114, 21.197], [4.699, 8.604, 16.951], [4.051, 5.981, 17.422], [8.9, 0.734, 15.483], [8.7, 6.41, 17.347], [2.799, 4.093, 16.372], [9.668, 0.053, 22.723], [6.167, 5.301, 22.726], [9.418, 9.009, 18.845], [9.6, 1.266, 18.158], [7.954, 2.494, 18.576], [2.662, 0.051, 22.726], [9.754, 8.42, 15.535], [7.916, 4.98, 20.91], [0.919, 7.702, 20.708], [6.164, 2.494, 22.676], [9.665, 3.865, 21.206], [7.718, 3.776, 17.065], [7.58, 8.854, 16.82], [7.283, 1.671, 13.946], [2.344, 1.037, 18.669], [6.255, 6.367, 15.904], [4.047, 8.77, 14.114], [5.364, 4.842, 13.377], [9.469, 6.496, 12.102], [9.512, 4.642, 17.434], [1.011, 8.311, 14.98], [9.094, 4.568, 12.027], [1.822, 0.422, 13.238], [10.301, 7.692, 9.08], [0.606, 1.86, 14.853], [3.754, 1.25, 13.856], [4.645, 3.408, 16.965]]}, "structure_after_r2SCAN": {"cell_angstrom": [10.5, 10.5, 28.0], "elements": "O Si O O O Si Si Si Si O O Si O O Si O O Si O O O Si O O O O O Si Si Si O O O O O Si O Si O Si O O O Si Si O O O Si Si O O Si O Si O O O O O O Si O O Si O O O O O O Si Hf O O Hf O Hf O Hf O O Hf O Hf O O O O O Hf Hf Hf O O Hf O O O Hf O Hf O Hf O O O O Hf Hf Hf Hf O Hf O O O Hf O O O O O Hf O Hf O O O O Hf O O O O Hf O O O O O Hf O O Pr O O O Li Li Li Li O O Li Pr Li O", "tags": "00010110100001111010110111100011010001011100000110011110100001100101011122221121112222111111222122112222111122111222211221212211111221112122221111111111111111", "positions_angstrom": [[9.705, 2.914, 5.348], [5.353, 4.503, 6.759], [2.316, 9.972, 5.873], [6.12, 3.542, 10.623], [0.91, 6.389, 7.689], [8.486, 4.45, 13.577], [4.717, 7.956, 12.816], [0.956, 6.766, 6.09], [2.236, 7.36, 11.532], [6.154, 0.969, 7.955], [7.594, 1.298, 5.787], [10.492, 2.656, 8.499], [0.578, 3.699, 7.403], [7.416, 8.675, 9.99], [4.825, 2.619, 11.107], [1.58, 7.381, 10.005], [1.562, 10.13, 10.613], [9.18, 1.547, 6.125], [5.321, 10.052, 10.101], [6.654, 5.392, 6.38], [1.046, 3.471, 11.696], [1.133, 9.911, 12.219], [1.204, 1.643, 8.877], [1.347, 8.299, 12.502], [8.727, 6.009, 13.96], [7.549, 0.222, 11.515], [2.856, 5.48, 15.007], [7.882, 5.614, 7.385], [3.874, 9.891, 6.41], [2.011, 6.292, 8.875], [9.405, 3.32, 14.228], [6.508, 6.167, 10.125], [5.508, 2.968, 6.242], [2.082, 5.83, 12.026], [10.183, 0.298, 5.776], [0.75, 9.684, 6.339], [4.953, 0.424, 5.707], [7.778, 7.138, 9.701], [9.308, 1.839, 7.724], [2.255, 4.44, 11.21], [9.683, 0.181, 9.78], [3.666, 3.744, 11.447], [0.666, 5.363, 5.267], [6.073, 1.426, 6.389], [3.725, 6.947, 6.572], [9.153, 5.271, 6.541], [5.13, 4.514, 8.38], [2.109, 4.862, 9.614], [9.964, 3.374, 11.345], [10.303, 4.247, 6.082], [4.221, 5.457, 6.115], [9.876, 3.423, 9.742], [0.762, 0.14, 9.312], [9.977, 9.953, 12.259], [6.323, 4.664, 9.504], [3.804, 10.355, 7.974], [9.394, 1.921, 11.814], [2.442, 7.147, 5.636], [4.506, 8.368, 6.335], [0.769, 9.697, 7.972], [0.193, 8.203, 5.873], [6.526, 9.528, 11.0], [6.074, 8.715, 12.289], [7.91, 7.113, 8.036], [4.909, 0.551, 8.924], [3.749, 7.863, 11.463], [7.689, 4.542, 8.607], [4.344, 1.84, 9.732], [3.37, 6.848, 8.168], [4.961, 6.505, 13.418], [9.2, 6.868, 10.337], [9.139, 0.409, 11.284], [0.871, 6.381, 22.202], [0.863, 2.379, 20.634], [0.871, 4.904, 20.818], [4.369, 1.127, 22.215], [9.63, 3.599, 19.017], [2.626, 9.711, 17.267], [2.621, 5.23, 22.634], [0.783, 2.298, 18.529], [0.914, -0.049, 16.402], [5.897, 0.417, 15.053], [6.118, 3.79, 21.108], [6.121, -0.021, 22.641], [0.867, 1.124, 22.214], [7.867, 10.158, 20.82], [6.489, 1.058, 18.104], [6.034, 3.498, 19.017], [2.855, 8.677, 18.929], [2.744, 2.621, 14.985], [6.011, 4.82, 17.306], [4.224, 2.11, 18.5], [7.87, 6.38, 22.205], [4.366, 7.628, 20.627], [0.869, 10.159, 20.813], [8.134, 7.11, 15.572], [2.618, 2.421, 22.589], [7.864, 2.38, 20.629], [0.852, 3.368, 16.778], [7.81, 7.708, 18.579], [6.122, 7.67, 22.582], [7.868, 1.129, 22.213], [4.37, 10.155, 20.826], [2.619, 3.788, 21.113], [2.68, 3.478, 18.795], [2.338, 8.095, 16.051], [4.133, 0.549, 17.132], [6.098, 8.828, 18.978], [6.119, 9.042, 21.11], [9.618, 9.045, 21.099], [5.92, 10.163, 16.812], [3.986, 7.07, 15.399], [6.969, 3.944, 13.62], [4.37, 6.375, 22.21], [2.613, 7.673, 22.58], [9.612, 2.424, 22.591], [7.865, 7.63, 20.62], [9.512, 9.926, 16.775], [6.248, 6.261, 18.698], [9.62, 5.235, 22.632], [4.368, 4.904, 20.819], [5.16, 1.777, 12.398], [9.62, 7.675, 22.57], [4.512, 7.429, 18.588], [4.366, 2.376, 20.629], [2.618, 9.041, 21.105], [4.646, 8.527, 16.869], [4.0, 5.903, 17.341], [8.885, 0.666, 15.361], [8.653, 6.346, 17.259], [2.76, 4.045, 16.316], [9.62, -0.02, 22.63], [6.119, 5.229, 22.633], [9.367, 8.947, 18.731], [9.556, 1.208, 18.04], [7.915, 2.428, 18.489], [2.614, -0.022, 22.633], [9.698, 8.352, 15.431], [7.869, 4.907, 20.817], [0.871, 7.629, 20.616], [6.116, 2.421, 22.584], [9.617, 3.792, 21.114], [7.675, 3.7, 16.967], [7.526, 8.789, 16.724], [7.287, 1.613, 13.898], [2.281, 0.969, 18.577], [6.197, 6.283, 15.806], [4.011, 8.709, 14.03], [5.348, 4.77, 13.432], [9.407, 6.464, 12.127], [9.479, 4.576, 17.339], [0.944, 8.176, 14.928], [9.056, 4.53, 11.973], [1.768, 0.434, 13.216], [10.314, 7.701, 9.145], [0.587, 1.81, 14.852], [3.762, 1.243, 13.876], [4.613, 3.336, 16.885]]}, "notes_on_the_results": {"known_limit": "Where our DFT code holds a lanthanide's 4f shell in the core, it uses pslibrary's PAW files with an added f projector. That projector was set by agreement with VASP, so a repeat in VASP isn't wholly independent. "}, "run_times": ["melt and quench of 2 cells with the learned potential PET-MAD, 64 runs (158 atoms): 2,025 to 6,160 s each on 4 vCPUs (AMD EPYC, Intel Xeon).", "r²SCAN relaxation in our DFT code, 128 runs (158 atoms): 114 to 981 s each on 16 vCPUs (AMD EPYC, Intel Xeon).", "HSE06 single point in our DFT code, 4 runs (158 atoms): 711 to 928 s each on 16 vCPUs (Intel Xeon)."]}